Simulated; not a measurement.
{"formula": "ZrTiSnC", "space_group": "P-3m1", "property": "band gap", "method": {"name": "HSE06, without phonons or spin–orbit coupling", "program": "dft", "known_error": "In our tests HSE06 closed several narrow gaps, of up to 0.3 eV, and an optical one of 0.75 eV. A zero can also be false where the real crystal has a lower symmetry."}, "structure": {"cell": {"a": 3.262, "c": 14.303}, "sites": [["Zr", "2d", "1/3", "2/3", 0.0905], ["Ti", "2d", "1/3", "2/3", 0.4242], ["Sn", "2d", "1/3", "2/3", 0.7365], ["C", "1a", 0, 0, 0], ["C", "1b", 0, 0, 0.5]], "relaxed_in": "r²SCAN", "starting_structure": "a calculated one from the Open Quantum Materials Database"}, "values": {"band_gap_eV": 0.0, "band_gap_with_spin_orbit_eV": null}, "ground_state": {"method": "r²SCAN", "program": "dft", "energy_above_hull_meV_per_atom": 30, "band_gap_eV": 0.0, "band_gap_with_spin_orbit_eV": 0.0, "magnetic_order": "none"}, "notes_on_the_results": {"notes": ["HSE06 with spin–orbit coupling wasn't run, since so plain a metal would have no gap with it either."]}, "run_times": {"this_property": ["HSE06 single point with band energies (8 atoms, 144 k-points, bands at 5 k-points): 24 s on 16 vCPUs (AMD EPYC)."]}}